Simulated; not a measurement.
{"formula": "Sr5SnTe6", "space_group": "C2/m", "property": "Mössbauer parameters", "of": {"nucleus": "119Sn"}, "method": {"name": "r²SCAN+rVV10", "program": "dft", "known_error": "In our tests its isomer shifts missed 27 measured ones by 0.12 mm/s on average, and its splittings were typically a quarter off, and too large for tin(II)."}, "notes": ["The parameters are for atoms at rest. Velocities are for the γ ray of 23.87 keV. The splitting has the sign of eQVzz, for the excited level's tabulated quadrupole moment Q of −132 mb (Stone, IAEA, INDC(NDS)-0833, 2021).", "The isomer shift is against CaSnO₃ or SnO₂, from the density at the nucleus by a straight line that is fitted to the measured shifts of 27 sites. How well it ranks similar crystals hasn't been tested.", "Spin–orbit coupling is left out, which can move the gradients at and beside Sn and Te. In our tests it moved some heavy elements' by next to nothing, and Bi's in Bi₂Se₃ by over half.", "The remaining notes are on the crystal's structure and ground state.", "The gap in r²SCAN+rVV10 is typically 20 to 30% too narrow, by our tests."], "values": {"sites": {"Sn": {"isomer_shift_mm_per_s": 3.86, "quadrupole_splitting_mm_per_s": 0.02, "Vzz_1e21_V_per_m2": -0.192, "asymmetry": 0.24, "Vzz_axis": "towards a neighbouring Te"}}}, "structure": {"cell": {"a": 8.113, "b": 14.05, "c": 8.114, "beta": 109.47}, "sites": [["Sr", "2a", 0, 0, 0], ["Sr", "4g", 0, 0.333, 0], ["Sr", "4h", 0, 0.1665, 0.5], ["Sn", "2d", 0, 0.5, 0.5], ["Te", "4i", 0.2551, 0, 0.7461], ["Te", "8j", 0.2456, 0.3364, 0.7462]], "relaxed_in": "r²SCAN+rVV10", "starting_structure": "a calculated one from the Alexandria database"}, "ground_state": {"method": "r²SCAN+rVV10", "program": "dft", "energy_above_hull_meV_per_atom": 24, "magnetic_order": "none"}, "notes_on_the_results": {"notes": ["By Löwdin's projections, Sn's valence shell holds 1.93 s and 1.71 p electrons, of which the p orbital along the axis of Vzz holds 0.57 electrons, and the two across it 0.57 each on average. These counts move charge from anions to cations, so they compare only between sites with like neighbours, and to about 0.03 electron. In our tests an imbalance of under 0.2 electron followed the gradient poorly. In a few test crystals an s electron was worth about +3.6 mm/s of shift, and a p electron −0.4."]}, "run_times": {"this_property": ["r²SCAN+rVV10 single point with electric field gradients (12 atoms, 96 k-points): 16 s on 16 vCPUs (AMD EPYC).", "r²SCAN+rVV10 single point (12 atoms, 96 k-points): 18 s on 16 vCPUs (AMD EPYC).", "Together these used 9.1 vCPU-minutes."]}}